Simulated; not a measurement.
{"formula": "TaNb8", "space_group": "I4/mmm", "property": "orbital make-up of the electronic states", "method": {"name": "r²SCAN, with Löwdin's projections of the states", "program": "our DFT code", "known_error": "In our tests on 61 crystals, our DFT code and VASP agreed within 0.05 eV on a centre and 1 point on a share nine times in ten, but another choice of orbitals often changes a share by 10 to 60% of itself, and typically moves a centre by 0.1 eV, or by 0.3 for an early metal's d and 0.7 for a metal's p."}, "notes": ["Our DFT code projects the states on free atoms' orbitals, made orthogonal by Löwdin's method, and our own script averages over energy, so counts and shares are approximate.", "A shell's centre is the mean energy of the middle 80% of its filled states, over all its element's atoms, and its marks are the means around their 10% and 90% points. Its count includes its share of the bonds, so a formally empty shell has one too.", "Energies are from the Fermi level, and states are counted down to −17 eV. A shell may have gaps between its marks, so its centre is a mean and needn't be a level. Weight in a distant band can pull a mark far out, and the centre too.", "Densities of states are of both spins, and are converged to about 5%, except beside narrow peaks and in dips. Those at the Fermi level are averaged over about 0.1 eV, so beside a steep edge they take in its tail.", "The rest of the states lies in shells that aren't named, such as most elements' outer s, or in no orbital, as between the atoms. Most metals' empty p shells aren't projected on, so their neighbours' counts and shares take in part of that weight.", "These states are calculated without spin–orbit coupling, which would split Ta 5d."], "values": {"filled_shells": {"Ta 5d": {"electrons_per_atom": 3.9, "centre_eV": -1.68, "lower_mark_eV": -3.3, "upper_mark_eV": -0.3}, "Nb 4d": {"electrons_per_atom": 4.2, "centre_eV": -1.64, "lower_mark_eV": -3.3, "upper_mark_eV": -0.3}}, "states_at_the_fermi_level_per_eV_per_atom": 1.38, "mean_states_per_eV_per_atom_in_ranges_from_the_fermi_level": {"−1.5 to 0 eV": 1.54, "−0.3 to 0 eV": 1.79, "0 to 0.3 eV": 1.17, "0 to 1.5 eV": 0.64}, "shares_at_the_fermi_level_percent": {"Nb 4d": 76, "Ta 5d": 10, "the rest": 14}, "states_at_the_fermi_level_per_eV_per_atom_of_its_element": {"Ta 5d": 1.18, "Nb 4d": 1.19}}, "structure": {"cell": {"a": 9.916, "c": 3.303}, "sites": [["Ta", "2a", 0, 0, 0], ["Nb", "8h", 0.3329, 0.3329, 0], ["Nb", "8i", 0.3324, 0, 0]], "relaxed_in": "r²SCAN", "starting_structure": "a calculated one from the Open Quantum Materials Database"}, "ground_state": {"method": "r²SCAN", "program": "our DFT code", "energy_above_hull_meV_per_atom": 1, "magnetic_order": "none"}, "notes_on_the_results": {"notes": ["Within 1.5 eV of the Fermi level the density of states, per eV and atom and averaged over about 0.1 eV, is highest (2.22) at −1.45 eV. It stays above half of that from −1.73 to +0.23 eV. Within 1.5 eV of the Fermi level it is lowest (0.39) at +0.90 eV."]}, "run_times": {"this_property": ["Our DFT code, r²SCAN single point with density of states (9 atoms, 11×11×11 k-mesh, 21×21×21 k-mesh for the density of states): 37 s on 16 vCPUs (AMD EPYC)."]}}